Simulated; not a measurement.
{"formula": "DyTi2Ga4", "space_group": "I4/mmm", "property": "phonon-limited electrical resistivity", "method": {"name": "An attempt at harmonic phonons and their coupling to the electrons by linear response in r²SCAN, without spin–orbit coupling, and then at the Boltzmann equation, whose result our own script scales to the converged plasma energy", "program": "our DFT code", "known_error": "In our tests it gave 0.35 to 1.6 times the measured resistivities of 37 compounds, and typically 0.85 times, but no crystal in those tests has 4f moments."}, "notes": ["The 4f moments of Dy, which would scatter the carriers too, are left out.", "The remaining notes are on the crystal's structure and ground state.", "Dy is calculated as trivalent, with its 4f electrons held in the core, so their moment and levels are left out. Its PAW file is pslibrary's, regenerated with an added f projector that was set by agreement with VASP.", "r²SCAN can give a metal moments that are too large, or that the real one lacks, and can choose the wrong order."], "caution": "Some of these results are doubtful; see the notes after them.", "structure": {"cell": {"a": 6.671, "c": 5.54}, "sites": [["Dy", "2a", 0, 0, 0], ["Ti", "4d", 0, 0.5, 0.25], ["Ga", "8h", 0.3056, 0.3056, 0]], "relaxed_in": "r²SCAN", "starting_structure": "a calculated one from the Materials Project"}, "values": {"resistivity_300K_microohm_cm": null}, "ground_state": {"method": "r²SCAN", "program": "our DFT code", "energy_above_hull_meV_per_atom": 20, "magnetic_order_without_4f_moments": "antiferromagnetic"}, "notes_on_the_results": {"notes": ["No value is given. The ground state has moments, which a run in PBEsol didn't keep, and this calculation is of the crystal without them.", "The run's numbers follow all the same. They may be far off.", "Our DFT code relaxed the crystal again in r²SCAN, where its volume is 0.7% smaller and its cell's proportions change by 3%. Linear response gave its harmonic phonons and their coupling to the electrons, on a mesh that stands for a supercell 16 Å wide. The electrons' smearing of 0.4 eV, with which the phonons were calculated, can hide a weak charge-density wave. For the sums over the Fermi surface, the phonons and their coupling were interpolated onto a much denser mesh.", "By the Boltzmann equation, phonons give a perfect crystal 37.3 μΩ cm at 300 K, as the inverse of its mean conductivity. It is 51.3 in the plane of a and b, and 24.1 along c.", "Carriers, in r²SCAN: a plasma energy of 3.58 eV, 0.56 states per eV per atom at the Fermi level, and a root mean square speed of 0.39 × 10⁶ m/s. The plasma energy is a root mean square over directions. It is 3.05 in the plane of a and b, and 4.45 along c.", "Scattering: λ = 0.38, and λ_tr = 0.40 with each collision counted by how much it turns the current. Half of λ_tr comes from phonons under 17.9 meV. The lifetime, by Drude's formula, is 10.3 fs.", "In μΩ cm, the resistivity is 1207 λ_tr over the square of the plasma energy in eV, times 0.95 for how fully 300 K excites the phonons, and times 1.04 for the rest: the current favours the states that scatter least, and the bands change within kT of the Fermi level. With only the temperature and the phonons' excitation changed, as in Ziman's formula, it rises by 0.368% per K at 300 K, and falls to 5.53 μΩ cm at 77 K, where that formula errs high. Half of the resistivity at 77 K comes from phonons under 12.8 meV.", "The mean free path, weighted by the current, is 5.07 nm. A square wire 8 nm wide along c, the best of three directions at right angles, would have 30.8 μΩ cm, if its walls scatter every electron diffusely. Wires in other directions may differ: in our two tests on cubic metals, they gave up to 7% more in NiAl, and about twice as much in ReO₃.", "By Drude's formula, the resistivity is scaled from the plasma energy on the Fermi surface's mesh to the converged one. The mean free path isn't scaled, and its change with the mesh isn't given. With an eighth of the points on the mesh for the Fermi surface, the resistivity comes out within 1%, and the wire's differs by 1%. The full mesh's density of states is within 3% of the converged one. The phonons' own mesh wasn't refined. The phonons were calculated directly at none of the wavevectors that would double the primitive cell, so an instability there could be missed."]}, "run_times": {"this_property": ["Our DFT code, r²SCAN single point, 2 runs (7 atoms): 7 s (72 k-points) and 17 s (9×9×9 k-mesh) on 4 vCPUs (Intel Xeon).", "Our DFT code, r²SCAN relaxation (7 atoms, 7×7×7 k-mesh, 6 steps): 18 s on 4 vCPUs (Intel Xeon).", "Our DFT code, r²SCAN DFPT electron–phonon coupling with its ground state, Boltzmann resistivity and Eliashberg equations (7 atoms, 6×6×6 k-mesh, 3×3×3 q-mesh, 16×16×16 fine k- and q-mesh): 5.1 min on 60 vCPUs (AMD EPYC).", "Together these used 5.1 vCPU-hours."]}}